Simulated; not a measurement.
{"formula": "AgBiSnS4", "space_group": "Imma", "property": "refractive index and optical absorption", "method": {"name": "r²SCAN+rVV10 by independent particles, moved to HSE06's gap, without excitons, local fields, phonons or spin–orbit coupling", "program": "dft", "known_error": "In our tests on 54 crystals with direct gaps over 1.2 eV, it missed the refractive index measured below the gap by 3% on average, while Abbe numbers were about a quarter too high, and absorption near the edge was often only half the measured."}, "notes": ["If p, d or f levels of Bi form a band edge, spin–orbit coupling mixes them, which can brighten a weak or forbidden transition, though not one that parity forbids.", "The onsets share the error of HSE06's gap. In our tests on 80 compounds of Cu or Ag, HSE06 missed the measured gap by 0.35 eV on average, and was usually too narrow.", "The remaining notes are on the crystal's structure and ground state.", "r²SCAN+rVV10 puts Cu's and Ag's filled d levels too high, so such a compound's gap is typically 0.6 to 1.1 eV too narrow, and can close."], "structure": {"cell": {"a": 7.722, "b": 7.891, "c": 11.138}, "sites": [["Ag", "4e", 0, 0.25, 0.6272], ["Bi", "4a", 0, 0, 0], ["Sn", "4c", 0.25, 0.25, 0.25], ["S", "8h", 0, 0.0242, 0.2522], ["S", "8i", 0.2527, 0.25, 0.0222]], "relaxed_in": "r²SCAN+rVV10", "starting_structure": "a calculated one from the Alexandria database"}, "values": {"refractive_index_at_long_wavelengths": 2.94, "electronic_permittivity": 8.62, "refractive_index_at_589_nm": 3.32, "refractive_index_at_589_nm_by_polarisation": {"along a": 3.25, "along b": 3.34, "along c": 3.39}, "birefringence_at_long_wavelengths": 0.092, "birefringence_at_589_nm": 0.145, "abbe_number": null, "onset_of_direct_absorption_at_1_per_μm_eV": 1.71, "onset_above_band_gap_eV": 0.91, "onset_of_direct_absorption_at_10_per_μm_eV": 2.1, "direct_absorption_at_589_nm_per_μm": 10, "efficiency_of_an_ideal_solar_cell_0.5_μm_thick_by_direct_absorption_percent": 10.2}, "ground_state": {"method": "r²SCAN+rVV10", "program": "dft", "energy_above_hull_meV_per_atom": 26, "magnetic_order": "none"}, "notes_on_the_results": {"notes": ["Every transition is moved up by 0.55 eV, which makes the least direct gap 1.36 eV, as in HSE06. The band gap in HSE06 is 0.80 eV, and without phonons nothing is absorbed between the two.", "The transition across r²SCAN+rVV10's least direct gap, at Γ, is forbidden or nearly so: its Kane energy 2|p|²/m is under 0.01 eV. The first transition at that point whose mean Kane energy is 1 eV or more lies 0.47 eV higher.", "Direct absorption that is under 1 per μm, but can still matter in a thick piece, begins at the least direct gap of 1.36 eV.", "The polarisations' onsets lie close together: their spread, from where one reaches 1 per μm to where all do, is 0.04 eV.", "Up to 8 eV, the mean ε₂, smoothed, has peaks of 3.0 at 2.2 eV and 17 at 4.6 eV.", "Light of 589 nm lies above the direct gap, so the index there is the real part of a complex one, which we haven't tested and which can change fast with the wavelength. The mean index doesn't rise from 656 nm to 486, where it is 3.39 and 3.12, so it has no Abbe number.", "Sunlight (AM1.5G) offers 54.2 mA/cm² above the band gap of 0.80 eV, of which a film 500 nm thick on a mirror, with no reflection at its front, absorbs 22.3 by direct transitions. With only the radiative loss of a perfect absorber with that gap, a film's efficiency would be 10.2%. With so indirect a gap a real film also absorbs with a phonon's help, as silicon does, and could be far more efficient."]}, "run_times": {"this_property": ["HSE06 single point with band energies (14 atoms, 48 k-points, bands at 3 k-points): 40 s on 16 vCPUs (AMD EPYC).", "HSE06 single point (14 atoms, 48 k-points): 71 s on 16 vCPUs (AMD EPYC).", "r²SCAN+rVV10 single point with independent-particle optics, 2 runs (14 atoms, 5×5×5 k-mesh): 37 s (1 k-point for the optics, 21 empty bands) and 11 min (63 empty bands) on 4 vCPUs (AMD EPYC).", "Together these used 77 vCPU-minutes."]}}